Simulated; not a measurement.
{"material": "amorphous Si₀.₆P₀.₄O₂.₂ on monolayer WS₂", "family": "amorphous insulators on monolayer channels", "design": {"channel": "WS2", "host": "Si", "guest": "P", "share": 0.4, "nitrogen": 0}, "what": "one cell of amorphous Si₀.₆P₀.₄O₂.₂", "formula": "O77P14Si21", "method": "Quenched from the melt with the learned potential PET-MAD, which also gave the vibrations, and relaxed with its cell in r²SCAN (our DFT code). The gap with vibrations is from one snapshot, so its difference from the gap at rest is noisy. A gap is at Γ. It passes over one filled level for every 20 anions, and up to as many empty ones that are spread over fewer than ten atoms. The optical permittivity is from r²SCAN in VASP.", "check_against_measurements": {"summary": "This method failed its check, against 20 barriers for holes by photoemission on MoS₂ and WS₂ of one or more layers. A change of insulator was 1.31 eV off (root mean square), where 0.5 was allowed and predicting no change gives 1.28. The values were 1.0 eV off, and the worst, one each of TiO₂ and ZnO, 2.5 eV. Three changes of channel on silica were 0.95 eV off, against 0.57. Six conduction edges by internal photoemission were from 0.4 eV too low to 1.4 eV too high. These figures are from before hydrogen was tethered to the anions in the melt. The channel's gap, which the barrier for electrons subtracts, is unchecked, as are the density, the permittivity and the bonds.", "properties": {}}, "caveats": ["By our own rule, a cell is partly crystallised if its cations' strongest Bragg peak is over half a perfect crystal's. Glassy ones have 0.15 to 0.4 of it, and some lie between.", "The hybrid's gaps of these glasses can miss those of real films by about 2 eV either way. Silica's is 9.9 eV against a measured 8.9 (Afanas'ev and Stesmans, 2000)."], "quench_ps": 13.8, "partly_crystallised": false, "density_g_cm3": 2.019, "optical_permittivity_zz": 1.988, "gap_ev": {"r2scan": 5.656, "hse06": 6.75, "dielectric_dependent_pbe0": 10.14, "dielectric_dependent_pbe0_with_vibrations": 9.808}, "cations": {"P": {"anions_around": 4.0, "median_bond_angstrom": 1.57}, "Si": {"anions_around": 4.0, "median_bond_angstrom": 1.622}}, "largest_force_left_ev_angstrom": 0.028, "structure_from_learned_potential": {"lattice_angstrom": [[12.137, 0.0, 0.0], [0.0, 12.137, 0.0], [0.0, 0.0, 12.137]], "sites_fractional": [["O", 0.3422, 0.1518, 0.1129], ["P", 0.9126, 0.3334, 0.9127], ["O", 0.9529, 0.8923, 0.1882], ["Si", 0.6249, 0.4636, 0.7654], ["O", 0.2102, 0.761, 0.4542], ["O", 0.4863, 0.947, 0.6649], ["O", 0.0074, 0.274, 0.9789], ["Si", 0.9148, 0.0206, 0.1644], ["O", 0.1888, 0.7007, 0.6959], ["O", 0.6674, 0.4231, 0.8834], ["Si", 0.9802, 0.2972, 0.5532], ["O", 0.4157, 0.4152, 0.5428], ["O", 0.6269, 0.901, 0.0613], ["O", 0.4547, 0.5936, 0.4381], ["O", 0.5453, 0.1074, 0.1246], ["O", 0.1383, 0.9826, 0.4574], ["O", 0.0262, 0.1097, 0.842], ["O", 0.8038, 0.8135, 0.427], ["O", 0.4668, 0.8103, 0.3585], ["Si", 0.4934, 0.7204, 0.4544], ["O", 0.7974, 0.1913, 0.3732], ["O", 0.7635, 0.815, 0.1942], ["O", 0.7636, 0.7381, 0.6176], ["Si", 0.5199, 0.1314, 0.4574], ["O", 0.3813, 0.2774, 0.6951], ["Si", 0.1766, 0.8699, 0.5233], ["O", 0.9412, 0.4974, 0.1634], ["O", 0.8913, 0.765, 0.0336], ["O", 0.6702, 0.5853, 0.7366], ["O", 0.6596, 0.3805, 0.6683], ["O", 0.0512, 0.8575, 0.5767], ["Si", 0.4927, 0.9316, 0.3043], ["Si", 0.6989, 0.2791, 0.3625], ["P", 0.2784, 0.1978, 0.0181], ["O", 0.0185, 0.4118, 0.5016], ["O", 0.6614, 0.4709, 0.0907], ["Si", 0.019, 0.5287, 0.4436], ["Si", 0.0372, 0.1424, 0.9688], ["O", 0.2232, 0.7143, 0.9056], ["P", 0.3553, 0.2998, 0.5676], ["P", 0.2701, 0.704, 0.7842], ["O", 0.8506, 0.3065, 0.5842], ["O", 0.9549, 0.0993, 0.2628], ["O", 0.0401, 0.2658, 0.6677], ["O", 0.908, 0.5432, 0.3695], ["O", 0.643, 0.8914, 0.5402], ["P", 0.609, 0.9795, 0.6331], ["O", 0.4237, 0.209, 0.509], ["O", 0.3793, 0.4672, 0.9471], ["Si", 0.1711, 0.6361, 0.4751], ["P", 0.4479, 0.0417, 0.0958], ["O", 0.3368, 0.5915, 0.7905], ["O", 0.4707, 0.0233, 0.3994], ["O", 0.2379, 0.3, 0.5437], ["P", 0.8838, 0.7889, 0.1504], ["P", 0.8874, 0.5668, 0.2448], ["O", 0.8121, 0.5703, 0.9565], ["Si", 0.9145, 0.1297, 0.3866], ["Si", 0.0719, 0.1486, 0.7221], ["O", 0.6273, 0.7062, 0.4672], ["P", 0.7192, 0.7883, 0.5071], ["O", 0.3317, 0.4454, 0.3515], ["O", 0.168, 0.1359, 0.0055], ["O", 0.2274, 0.361, 0.83], ["O", 0.4166, 0.9611, 0.1986], ["O", 0.1734, 0.5214, 0.9739], ["O", 0.491, 0.47, 0.7766], ["O", 0.8293, 0.3621, 0.0073], ["O", 0.0518, 0.6196, 0.5389], ["O", 0.9152, 0.6945, 0.2354], ["Si", 0.9203, 0.5757, 0.8779], ["P", 0.4375, 0.5482, 0.8646], ["O", 0.205, 0.1558, 0.7412], ["O", 0.8022, 0.5207, 0.582], ["O", 0.2755, 0.5636, 0.5222], ["O", 0.686, 0.9864, 0.7235], ["O", 0.1254, 0.565, 0.3681], ["Si", 0.2867, 0.2481, 0.7865], ["O", 0.9971, 0.2097, 0.4533], ["P", 0.1355, 0.6463, 0.9803], ["P", 0.3651, 0.5013, 0.4512], ["O", 0.5882, 0.2068, 0.3733], ["P", 0.6904, 0.9201, 0.1606], ["O", 0.6242, 0.9356, 0.2713], ["Si", 0.7828, 0.6174, 0.673], ["O", 0.1294, 0.6917, 0.09], ["O", 0.3394, 0.1991, 0.9041], ["O", 0.7563, 0.561, 0.245], ["O", 0.7797, 0.0156, 0.1594], ["Si", 0.3918, 0.8527, 0.65], ["O", 0.9673, 0.0666, 0.0508], ["O", 0.0291, 0.0578, 0.6388], ["Si", 0.2536, 0.4202, 0.9469], ["O", 0.9653, 0.447, 0.8762], ["O", 0.0298, 0.6464, 0.9077], ["O", 0.8649, 0.2711, 0.8221], ["O", 0.5605, 0.495, 0.2716], ["O", 0.2812, 0.9046, 0.5999], ["O", 0.3592, 0.7964, 0.7706], ["O", 0.4418, 0.7589, 0.5711], ["P", 0.6641, 0.4689, 0.2193], ["O", 0.6971, 0.3736, 0.456], ["O", 0.2492, 0.322, 0.0404], ["Si", 0.7535, 0.395, 0.5738], ["O", 0.5945, 0.0875, 0.5622], ["O", 0.7137, 0.3515, 0.2481], ["O", 0.508, 0.6298, 0.9157], ["Si", 0.7412, 0.4614, 0.9857], ["O", 0.8838, 0.6204, 0.7587], ["O", 0.9148, 0.0164, 0.4593], ["Si", 0.0219, 0.9821, 0.5309], ["O", 0.4083, 0.994, 0.9926]]}, "structure_after_r2scan": {"lattice_angstrom": [[13.057, 0.136, 0.521], [0.136, 12.247, 0.537], [0.521, 0.537, 11.644]], "sites_fractional": [["O", 0.3154, 0.1305, 0.1092], ["P", 0.9095, 0.326, 0.9075], ["O", 0.9279, 0.8933, 0.1851], ["Si", 0.6287, 0.469, 0.8114], ["O", 0.2117, 0.7532, 0.4312], ["O", 0.4612, 0.9372, 0.6639], ["O", 0.0097, 0.2769, 0.9622], ["Si", 0.9004, 0.0246, 0.1752], ["O", 0.214, 0.675, 0.6663], ["O", 0.6648, 0.4405, 0.939], ["Si", 0.9747, 0.3007, 0.5447], ["O", 0.4313, 0.4181, 0.5084], ["O", 0.6469, 0.9598, 0.0354], ["O", 0.4776, 0.6066, 0.4215], ["O", 0.512, 0.1409, 0.1121], ["O", 0.1469, 0.9692, 0.4354], ["O", 0.038, 0.1066, 0.8391], ["O", 0.782, 0.8574, 0.4162], ["O", 0.4713, 0.8256, 0.3578], ["Si", 0.505, 0.7281, 0.4492], ["O", 0.7856, 0.151, 0.4321], ["O", 0.7493, 0.8326, 0.1713], ["O", 0.747, 0.741, 0.6062], ["Si", 0.5151, 0.1353, 0.4524], ["O", 0.3776, 0.289, 0.6794], ["Si", 0.1899, 0.8563, 0.506], ["O", 0.9347, 0.5084, 0.1743], ["O", 0.89, 0.7813, 0.0174], ["O", 0.6678, 0.59, 0.7608], ["O", 0.6782, 0.3818, 0.7258], ["O", 0.0822, 0.8499, 0.593], ["Si", 0.4944, 0.9477, 0.2953], ["Si", 0.709, 0.2546, 0.4083], ["P", 0.2572, 0.1878, 0.0168], ["O", 0.0298, 0.3997, 0.4659], ["O", 0.7115, 0.4793, 0.1408], ["Si", 0.05, 0.5253, 0.4296], ["Si", 0.0369, 0.1449, 0.9661], ["O", 0.203, 0.6843, 0.8858], ["P", 0.3624, 0.3129, 0.5447], ["P", 0.2702, 0.6824, 0.7678], ["O", 0.863, 0.3374, 0.5985], ["O", 0.9307, 0.0856, 0.2829], ["O", 0.037, 0.2609, 0.6547], ["O", 0.9462, 0.5778, 0.3764], ["O", 0.6211, 0.8935, 0.5465], ["P", 0.5773, 0.9727, 0.6429], ["O", 0.4201, 0.2155, 0.4905], ["O", 0.3483, 0.4617, 0.9604], ["Si", 0.1933, 0.6235, 0.458], ["P", 0.4415, 0.059, 0.0814], ["O", 0.3488, 0.5823, 0.7829], ["O", 0.4726, 0.0369, 0.3895], ["O", 0.2551, 0.3266, 0.5211], ["P", 0.8659, 0.801, 0.1372], ["P", 0.8923, 0.5762, 0.2633], ["O", 0.8241, 0.5675, 0.9545], ["Si", 0.9043, 0.11, 0.4168], ["Si", 0.0878, 0.151, 0.7116], ["O", 0.6303, 0.7252, 0.4524], ["P", 0.704, 0.8076, 0.4993], ["O", 0.3763, 0.485, 0.3049], ["O", 0.1546, 0.1303, 0.007], ["O", 0.2279, 0.3717, 0.8206], ["O", 0.4228, 0.967, 0.1896], ["O", 0.1441, 0.5011, 0.9717], ["O", 0.502, 0.4673, 0.819], ["O", 0.8393, 0.3587, 0.0158], ["O", 0.0855, 0.5895, 0.5372], ["O", 0.8795, 0.7026, 0.2318], ["Si", 0.9152, 0.5683, 0.8517], ["P", 0.4226, 0.5433, 0.8843], ["O", 0.2062, 0.1776, 0.7288], ["O", 0.7686, 0.5249, 0.5772], ["O", 0.3012, 0.5654, 0.4922], ["O", 0.6373, 0.9714, 0.741], ["O", 0.1533, 0.5631, 0.3481], ["Si", 0.2814, 0.2604, 0.7748], ["O", 0.9706, 0.208, 0.455], ["P", 0.1073, 0.6253, 0.9609], ["P", 0.3945, 0.5172, 0.4174], ["O", 0.6023, 0.2063, 0.3773], ["P", 0.692, 0.9488, 0.1447], ["O", 0.6176, 0.9518, 0.257], ["Si", 0.7651, 0.6184, 0.668], ["O", 0.0864, 0.6745, 0.0682], ["O", 0.32, 0.1991, 0.8967], ["O", 0.7788, 0.5417, 0.3141], ["O", 0.7769, 0.034, 0.1632], ["Si", 0.3853, 0.842, 0.6377], ["O", 0.9618, 0.0784, 0.0596], ["O", 0.0789, 0.0564, 0.6298], ["Si", 0.2352, 0.4139, 0.9475], ["O", 0.9474, 0.4381, 0.8422], ["O", 0.021, 0.6276, 0.8751], ["O", 0.8619, 0.2523, 0.8379], ["O", 0.6019, 0.4611, 0.3306], ["O", 0.2935, 0.8882, 0.5637], ["O", 0.3364, 0.7868, 0.7641], ["O", 0.4512, 0.7477, 0.5758], ["P", 0.704, 0.4539, 0.2736], ["O", 0.6899, 0.3296, 0.5154], ["O", 0.2252, 0.3076, 0.0435], ["Si", 0.7503, 0.3922, 0.6044], ["O", 0.5667, 0.0857, 0.57], ["O", 0.758, 0.3379, 0.2978], ["O", 0.4645, 0.6298, 0.9417], ["Si", 0.7592, 0.4631, 0.0126], ["O", 0.8708, 0.618, 0.7328], ["O", 0.9386, 0.0017, 0.4962], ["Si", 0.0515, 0.974, 0.5385], ["O", 0.4268, 0.0137, 0.973]]}, "run_times": ["r²SCAN and HSE06 on the channel in our DFT code, 2 runs (3 to 12 atoms): 22 to 28 s each on 16 vCPUs (AMD EPYC, Intel Xeon).", "melt, quench and vibrations of the glass with PET-MAD, 6 runs (112 atoms): 1,747 to 2,928 s each on 4 vCPUs (AMD EPYC).", "r²SCAN relaxation of the glass in our DFT code, 6 runs (112 atoms): 203 to 771 s each on 16 vCPUs (AMD EPYC, Intel Xeon).", "levels of the glass in our DFT code, once with HSE06 and twice with dielectric-dependent PBE0, 6 runs (112 atoms): 220 to 717 s each on 16 vCPUs (AMD EPYC, Intel Xeon).", "melt and quench of the film with PET-MAD, 16 runs (140 atoms): 918 to 2,385 s each on 4 vCPUs (AMD EPYC, Intel Xeon).", "relaxation of the sheet on the film with PET-MAD and D3, 16 runs (176 atoms): 372 to 1,249 s each on 4 vCPUs (AMD EPYC, Intel Xeon).", "r²SCAN+rVV10 relaxation of the stack in our DFT code, 16 runs (176 atoms): 63 to 156 s each on 16 vCPUs (AMD EPYC)."]}